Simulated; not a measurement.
{"formula": "K3Cr(OH)6", "space_group": "R-3c", "property": "phonon spectrum", "method": {"name": "harmonic phonons by finite displacements in r²SCAN+U", "program": "Our DFT code for the forces and phonopy 4.13 for the interpolation, with our own scripts for the force constants and sums", "known_error": "In our tests of r²SCAN, 11 of 136 crystals with a measured structure had an imaginary mode, and in 7 crystals whose lowest mode was at 20i to 73i cm⁻¹, VASP's lay within 9 cm⁻¹ of it."}, "notes": ["The force constants are from frozen waves at 4 distinct wavevectors, on a superlattice that is at least 14 Å across.", "The LO–TO splitting is from Born charges and ε∞ found by perturbation theory in our DFT code with PBEsol+U, on the crystal as relaxed in PBEsol+U, with a U of 2.8 eV on Cr, so the longitudinal modes and the highest frequency are less sure than the rest.", "The optical frequencies at Γ are without the shift of the longitudinal modes.", "The zone's boundary is listed only where a wave doubles the cell.", "The dispersion's lines are in the reciprocal axes of the conventional cell, and run from Γ up to the wave that doubles the primitive cell. A point with * is interpolated, which is least sure for the lowest branches, and can make a real mode imaginary. At ζ = 0 the longitudinal modes have their shift for that direction. Only the lowest and the highest modes are listed, and … stands for the rest.", "A negative frequency is an imaginary one.", "Wavevectors q are in the reciprocal axes of the conventional cell.", "The remaining notes are on the crystal's structure and ground state.", "In our tests on oxides, the gap in r²SCAN with a U missed measured ones by 0.5 eV on average, and was about as often too wide as too narrow.", "r²SCAN+U can choose the wrong magnetic order, or give one to a crystal that really has none."], "caution": "Some of these results are doubtful; see the notes after them.", "structure": {"cell": {"a": 10.644, "c": 11.082}, "sites": [["K", "18e", 0.3777, 0, 0.25], ["Cr", "6b", 0, 0, 0], ["O", "36f", 0.0127, 0.1595, 0.3934], ["H", "36f", 0.0605, 0.1547, 0.3214]], "relaxed_in": "r²SCAN+U (U = 1 eV on Cr)", "starting_structure": "a calculated one from the Materials Project"}, "values": {"has_imaginary_modes": true, "most_imaginary_frequency_cm-1": -39, "most_imaginary_at": "Γ", "highest_frequency_cm-1": 3792, "optical_frequencies_at_gamma_cm-1": [-39, 44, 71, 71, 71, 71, 98, 106, 106, 108, 108, 111, 122, 131, 131, 138, 138, 138, 141, 152, 154, 154, 159, 163, 163, 172, 182, 182, 203, 227, 227, 230, 230, 254, 254, 265, 265, 294, 294, 304, 304, 306, 306, 314, 328, 391, 391, 391, 397, 397, 407, 407, 407, 438, 443, 443, 456, 460, 460, 462, 462, 482, 489, 592, 592, 620, 620, 654, 654, 669, 669, 723, 738, 751, 777, 804, 804, 823, 823, 827, 852, 3783, 3783, 3784, 3784, 3785, 3787, 3787, 3787, 3788, 3788, 3789, 3789], "highest_longitudinal_frequency_at_gamma_cm-1": 3792, "frequencies_at_zone_boundary_cm-1": {"q = (0, 1/2, 1)": [38, 54, 58, 71, 74, 78, 85, 91, 108, 109, 110, 112, 117, 118, 122, 126, 128, 128, 137, 139, 141, 148, 150, 150, 159, 163, 165, 166, 168, 174, 178, 200, 230, 230, 237, 242, 252, 253, 262, 267, 284, 292, 295, 300, 305, 312, 316, 322, 376, 391, 393, 395, 395, 402, 403, 405, 444, 447, 447, 448, 463, 481, 483, 485, 490, 525, 590, 604, 620, 624, 636, 663, 664, 680, 726, 738, 740, 781, 808, 814, 816, 825, 825, 856, 3783, 3783, 3783, 3784, 3786, 3787, 3787, 3787, 3788, 3788, 3789, 3789], "q = (1/2, 0, 1/2)": [42, 42, 60, 60, 67, 67, 73, 73, 91, 91, 114, 114, 118, 118, 120, 120, 125, 125, 132, 132, 141, 141, 147, 147, 162, 162, 168, 168, 176, 176, 198, 198, 238, 238, 240, 240, 247, 247, 274, 274, 283, 283, 301, 301, 308, 308, 320, 320, 392, 392, 393, 393, 399, 399, 425, 425, 432, 432, 448, 448, 453, 453, 487, 487, 503, 503, 603, 603, 618, 618, 661, 661, 664, 664, 733, 733, 757, 757, 812, 812, 822, 822, 842, 842, 3783, 3783, 3784, 3784, 3786, 3786, 3788, 3788, 3788, 3788, 3789, 3789], "q = (0, 0, 3/2)": [85, 85, 89, 89, 89, 89, 95, 95, 95, 95, 103, 103, 122, 122, 123, 123, 123, 123, 137, 137, 149, 149, 149, 149, 165, 165, 165, 165, 172, 172, 187, 187, 235, 235, 235, 235, 254, 254, 272, 272, 272, 272, 304, 304, 304, 304, 314, 314, 384, 384, 396, 396, 396, 396, 405, 405, 405, 405, 478, 478, 488, 488, 488, 488, 505, 505, 604, 604, 604, 604, 665, 665, 665, 665, 730, 730, 759, 759, 815, 815, 815, 815, 846, 846, 3783, 3783, 3783, 3783, 3786, 3786, 3788, 3788, 3788, 3788, 3788, 3788]}, "dispersion_cm-1": {"(ζ, 0, 0)": {"ζ = 0": [-39, 0, 0, 0, 44, 71, 71, 71, 89, 98, 106, 106, 108, 111, 115, 122, 131, 131, 138, 138, "…", 3785, 3787, 3787, 3787, 3788, 3788, 3789, 3789], "ζ = 3/4*": [57, 63, 75, 76, 78, 82, 87, 96, 101, 107, 107, 110, 111, 112, 120, "…", 3787, 3787, 3788, 3788, 3789, 3789], "ζ = 3/2": [38, 54, 58, 71, 74, 78, 85, 91, 108, 109, 110, 112, 117, 118, 122, "…", 3787, 3788, 3788, 3789, 3789]}, "(ζ, ζ, 0)": {"ζ = 0": [-39, 0, 0, 0, 44, 71, 71, 71, 89, 98, 106, 106, 108, 111, 115, 122, 131, 131, 138, 138, "…", 3785, 3787, 3787, 3787, 3788, 3788, 3789, 3789], "ζ = 1/3*": [31, 50, 52, 60, 76, 78, 89, 97, 98, 101, 106, 107, 111, 112, 120, "…", 3787, 3788, 3788, 3789, 3789], "ζ = 1/2": [38, 54, 58, 71, 74, 78, 85, 91, 108, 109, 110, 112, 117, 118, 122, "…", 3787, 3788, 3788, 3789, 3789]}, "(0, 0, ζ)": {"ζ = 0": [0, 0, 0, 44, 71, 71, 71, 71, 98, 101, 106, 106, 108, 108, 111, 122, 131, 131, 138, 138, 138, 145, 152, "…", 3785, 3787, 3787, 3788, 3788, 3789, 3789, 3792], "ζ = 3/4*": [52, 52, 78, 78, 79, 84, 91, 91, 96, 101, 104, 106, 106, 113, 113, 122, 128, 128, 132, 137, 139, 139, "…", 3786, 3787, 3788, 3788, 3789, 3789, 3789], "ζ = 3/2": [85, 85, 89, 89, 89, 89, 95, 95, 95, 95, 103, 103, 122, 122, 123, 123, 123, 123, 137, 137, 149, 149, 149, 149, 165, 165, 165, 165, 172, 172, 187, 187, 235, 235, 235, 235, 254, 254, 272, 272, 272, 272, 304, 304, 304, 304, "…", 846, 846, 3783, 3783, 3783, 3783, 3786, 3786, 3788, 3788, 3788, 3788, 3788, 3788]}}, "density_of_states": {"bin_width_cm-1": 200, "percent_of_modes": [33, 23, 14, 12, 6, 0, 0, 0, 0, 0, 0, 0, 0, 0, 0, 0, 0, 0, 12], "percent_imaginary": "<0.1"}, "mean_frequency_cm-1": null, "zero_point_energy_meV_per_atom": null, "vibrational_entropy_J_per_K_mol_atoms": null, "isochoric_heat_capacity_J_per_K_mol_atoms": null}, "ground_state": {"method": "r²SCAN+U", "program": "our DFT code", "energy_above_hull_meV_per_atom": 0, "magnetic_order": "antiferromagnetic"}, "notes_on_the_results": {"notes": ["There are imaginary modes at 1 of the 4 wavevectors that were calculated. The lowest calculated mode is 39i cm⁻¹ at Γ. It has 53% of its kinetic energy on K, 29% on O and 17% on H, and moves the atoms mostly perpendicular to c. H moves furthest. So the crystal would distort at 0 K, unless zero-point motion prevents it. Heat can make such a structure stable, which harmonic phonons can't show.", "The sums over the modes don't count as values, since they need every mode to be real. With every imaginary mode taken as a real one of the same size, the sums over the zone give a mean frequency of 778 cm⁻¹, a zero-point energy of 144.6 meV per atom, and at 298 K an entropy of 19.4 and a heat capacity of 16.8 J/(K·mol of atoms). The lowest gap in the spectrum runs from 208 to 226 cm⁻¹.", "The forces are those of its calculated antiferromagnetic order at 0 K."]}, "run_times": {"this_property": ["Our DFT code, r²SCAN+U single point, 78 runs (spin-polarised): from 15 s (32 atoms, 4×4×4 k-mesh) to 86 s (64 atoms, 32 k-points) on 16 vCPUs, summing to 70 min.", "Our DFT code, PBEsol+U single point (32 atoms, 32 k-points, spin-polarised): 13 s on 4 vCPUs (AMD EPYC).", "Our DFT code, PBEsol+U single point (32 atoms, 128 k-points, spin-polarised): 18 s on 16 vCPUs (AMD EPYC).", "Our DFT code, PBEsol+U relaxation (32 atoms, 32 k-points, spin-polarised, 8 steps): 17 s on 16 vCPUs (AMD EPYC).", "Our DFT code, PBEsol+U single point with band energies, 2 runs (32 atoms, 128 k-points, spin-polarised): 14 s (bands at 6 k-points) and 16 s (bands at 32 k-points) on 16 vCPUs (AMD EPYC).", "Our DFT code, PBEsol+U DFPT permittivity and Born charges with their ground state (32 atoms, 54 k-points, further k-points of its own for the field's response, spin-polarised): 43 s on 16 vCPUs (AMD EPYC).", "phonopy, phonon spectrum and thermal properties from given force constants (32 atoms): 7 s on 4 vCPUs (AMD EPYC).", "phonopy, phonon density of states from given force constants (32 atoms): 4 s on 4 vCPUs (AMD EPYC).", "phonopy, phonon dispersion from given force constants (32 atoms): 3 s on 4 vCPUs (AMD EPYC).", "Together these used 19 vCPU-hours."]}}